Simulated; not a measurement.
{"formula": "Ba2BiInSe5", "space_group": "Cmc2_1", "property": "an insulator's quasiparticle gap, as photoemission measures it", "method": {"name": "G₀W₀, starting from the crystal as relaxed in r²SCAN+rVV10", "program": "dft", "settings": {"start": "HSE06"}, "as_run": ["G₀W₀ from HSE06, by the DFT code, on the structure that r²SCAN+rVV10 relaxed in the DFT code, with the screening's full dependence on frequency and without spin–orbit coupling or phonons."], "by_quantity": ["band gap, least direct gap: G₀W₀ from HSE06"], "in_general": "One step of many-body perturbation theory corrects a starting functional's band edges for screened exchange and correlation. Excitons, phonons and spin–orbit coupling, which usually lower absorption edges, are left out. Started from r²SCAN it averaged 0.1 eV above 24 simple solids' measured gaps, and started from HSE06 0.3, scattering by 0.2. From r²SCAN, shallow filled d levels left gaps too narrow, by 1.4 eV in CuCl and 0.5 in ZnO, probably partly because our basis is incomplete. The DFT code calculates the quasiparticle levels. Our own scripts extrapolate them in plane waves and k-points, interpolate the corrections onto the crystal's denser bands, and for heavy atoms may estimate spin–orbit coupling from its effect in r²SCAN."}, "notes": ["G₀W₀ from HSE06, by the DFT code, on the structure that r²SCAN+rVV10 relaxed in the DFT code, with the screening's full dependence on frequency and without spin–orbit coupling or phonons."], "caution": "Some of these results are doubtful; see the notes after them.", "values": {"band_gap_by_G₀W₀_from_HSE06_in_eV": 2.22, "least_direct_gap_by_G₀W₀_from_HSE06_in_eV": 2.53, "excess_of_the_least_direct_gap_over_the_band_gap_by_G₀W₀_from_HSE06_in_eV": 0.31}, "structure": {"cell": {"a": 4.325, "b": 19.093, "c": 13.23}, "sites": [["Ba", "4a", 0, 0.1134, 0], ["Ba", "4a", 0, 0.129, 0.3735], ["Bi", "4a", 0, 0.2163, 0.6632], ["In", "4a", 0, 0.442, 0.2438], ["Se", "4a", 0, 0.045, 0.6322], ["Se", "4a", 0, 0.2847, 0.0177], ["Se", "4a", 0, 0.3125, 0.32], ["Se", "4a", 0, 0.3585, 0.6843], ["Se", "4a", 0, 0.4957, 0.914]], "relaxed_in": "r²SCAN+rVV10", "starting_structure": "a measured one from the Crystallography Open Database"}, "notes_on_the_results": {"notes": ["Band gap by G₀W₀: 2.22 eV, indirect, from a point near k = (0.26, 1, 0) to Γ. The least direct gap is 2.53 eV, at Γ. Here k is in the reciprocal axes of the conventional cell.", "In HSE06, G₀W₀'s two edge states lie 1.79 eV apart. With bare exact exchange in place of HSE06's exchange and correlation they would lie 6.7 eV apart, so screening takes back 4.5 eV. The quasiparticles' weights Z are 0.78 at the top and 0.81 at the bottom.", "Convergence: 10 k-points, with the screening and the empty bands cut off at 100 eV, give an unconverged 2.12 eV. Extrapolating the mesh, from 5 and 10 points, changes that by +0.02 eV. Extrapolating the basis, by runs with harder PAW files and cutoffs of up to 260 eV on a coarser mesh, from r²SCAN, and by a remainder that is fitted to higher cutoffs in small cells, changes it by +0.08 eV. An edge lies between the mesh's points, where the correction is interpolated. The numerical error is about ±0.06 eV, mostly from the basis.", "Spin–orbit coupling narrows r²SCAN's gap by 0.10 eV."], "on_the_method": {"caveats": ["An edge lies between the mesh's points, where the correction is interpolated. The numerical error is about ±0.06 eV, mostly from the basis."], "uncertainty_of_the_calculation": {"band gap": "0.06 eV"}}}, "run_times": {"this_calculation": ["G₀W₀@HSE06 quasiparticle energies with their ground state, 2 runs (18 atoms, 1,368 bands, 100 eV screening cutoff): 87 s (5 k-points) and 3.0 min (10 k-points) on 16 vCPUs (AMD EPYC).", "G₀W₀@r²SCAN quasiparticle energies with their ground state, 2 runs (18 atoms, 3 k-points): 2.6 min (1,479 bands, 105 eV screening cutoff) and 2.8 min (1,368 bands, 100 eV screening cutoff) on 4 vCPUs.", "G₀W₀@r²SCAN quasiparticle energies with their ground state (18 atoms, 3 k-points, 2,773 bands, 165 eV screening cutoff): 4.7 min on 16 vCPUs (Intel Xeon).", "G₀W₀@r²SCAN quasiparticle energies with their ground state (18 atoms, 3 k-points, 5,344 bands, 260 eV screening cutoff): 3.9 min on 60 vCPUs (AMD EPYC).", "r²SCAN+rVV10 single point with band energies (18 atoms, 20 k-points, bands at 3 k-points): 37 s on 4 vCPUs (Intel Xeon).", "r²SCAN single point, 2 runs (18 atoms): 53 s (20 k-points) and 2.5 min (80 k-points) on 4 vCPUs (Intel Xeon).", "r²SCAN single point with band energies (18 atoms, 20 k-points, bands at 48 k-points): 37 s on 16 vCPUs (AMD EPYC).", "r²SCAN single point with band energies, 3 runs (18 atoms, 20 k-points): from 54 s (bands at 1 k-point) to 79 s (bands at 10 k-points) on 4 vCPUs (Intel Xeon), summing to 3.4 min.", "r²SCAN+SOC single point with band energies (18 atoms, 20 k-points, with a search for the band edges over many further k-points): 2.0 min on 16 vCPUs (Intel Xeon).", "Together these used 7.9 vCPU-hours."]}}